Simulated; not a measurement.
{"formula": "CuGa2O(SeO3)3", "space_group": "Pmna", "property": "pair of antisites", "of": {"defect": "Cu and Ga on each other's sites", "charge": 0}, "method": {"name": "r²SCAN supercell, relaxed in a fixed cell", "program": "dft", "known_error": "It wasn't checked against measurement; in our tests larger cells changed it by up to 0.52 eV, and may change it by more where the two atoms aren't neighbours or leave their sites."}, "notes": ["Two nearby atoms of unlike elements, from among Cu and Ga, were exchanged in an antiferromagnetic supercell of 128 atoms that repeats every 11.8 Å, and all atoms were relaxed in the fixed cell.", "Only the neutral defect was calculated, though in a crystal with a gap a charged one may cost less.", "An element's sites are numbered in the order in which the structure lists them.", "The remaining notes are on the crystal's structure and ground state.", "r²SCAN binds monovalent Cu in oxides too weakly against divalent Cu and the metal, by about 0.1 eV for each Cu atom in our test against measurement. So it makes Cu₂O unstable against CuO and Cu, though the real one is stable.", "r²SCAN can choose the wrong magnetic order, or give one to a crystal that really has none."], "caution": "The crystal's structure or ground state is in some doubt; see the notes after the results.", "values": {"energy_to_exchange_two_nearby_atoms_eV": -0.24}, "structure": {"cell": {"a": 6.625, "b": 9.745, "c": 13.103}, "sites": [["Cu", "4g", 0.25, 0.1641, 0.25], ["Ga", "4g", 0.25, 0.7203, 0.25], ["Ga", "4h", 0, 0.5079, 0.1236], ["Se", "4h", 0, 0.0518, 0.6202], ["Se", "4h", 0, 0.1952, 0.0318], ["Se", "4h", 0, 0.4253, 0.3662], ["O", "4h", 0, 0.0505, 0.2717], ["O", "4h", 0, 0.3319, 0.7974], ["O", "4h", 0, 0.3716, 0.2403], ["O", "4h", 0, 0.3758, 0.0159], ["O", "8i", 0.1976, 0.4618, 0.6324], ["O", "8i", 0.201, 0.1551, 0.6418], ["O", "8i", 0.2068, 0.1768, 0.1066]], "relaxed_in": "r²SCAN", "starting_structure": "a calculated one from the Materials Project"}, "ground_state": {"method": "r²SCAN", "program": "dft", "energy_above_hull_meV_per_atom": 11, "magnetic_order": "antiferromagnetic", "kind_of_order_is_decided_in_this_method": false}, "notes_on_the_results": {"notes": ["The cheapest pair is Cu–Ga2 (4.09 Å), whose exchange takes −0.24 eV. Since that is below zero, the crystal is lower with some atoms exchanged than in this order.", "The mean distance to the atoms that were nearest to each site goes from 1.96 to 1.93 Å with Ga on Cu's site (4 O) and from 1.97 to 2.16 Å with Cu on Ga2's site (5 O, which end at 1.87 to 2.95 Å). Those atoms are each site's nearest before the swap, and needn't be so afterwards. The distances that shorten by 0.4 Å or more, to under 3.6 Å, are 1 Cu–O from 2.62 to 2.11 Å, 1 Ga–O from 2.62 to 2.02 Å, 1 O–O from 3.16 to 2.73 Å and 2 O–O from 3.38 to 2.84 Å. One O atom moves by 0.8 Å.", "The exchanged atoms' moments: Cu +0.7 μB, against +0.7 on its own site. Each is counted in a sphere whose size follows the atom's shortest bond, so part of a change can come from that. The crystal's gap in r²SCAN is 0.85 eV, and the swap leaves no level deep in it, and no free electrons or holes.", "A learned potential (PET-OMat) finds the crystal itself ready to distort, which may be its own error, so DFT started from the undistorted crystal. Other minima weren't looked for, and one may be lower. Also relaxed: Cu–Ga1 (4.32 Å), 1.15 eV higher.", "The remaining notes are on the crystal's structure and ground state.", "The magnetic order is undecided, since the lowest states are too close to rank with confidence.", "Without a U, the gap in r²SCAN of a compound with moments on an open d shell can be several times too narrow."]}, "run_times": {"this_property": ["The learned potential PET-OMat, relaxations of a supercell with an antisite pair (128 atoms, 2 defect positions): 90 s on 16 vCPUs (Intel Xeon).", "r²SCAN relaxation in a fixed cell, 3 runs (128 atoms, 8 k-points, spin-polarised): from 3.4 min to 5.5 min (both of those: 8 steps) on 16 vCPUs (AMD EPYC), summing to 13 min.", "r²SCAN single point, 5 runs (spin-polarised): from 39 s (64 atoms, 16 k-points) to 7.7 min (128 atoms, 36 k-points) on 16 vCPUs (AMD EPYC), summing to 14 min.", "Together these used 7.6 vCPU-hours.", "Its runs, timed or not, include those on the perfect crystal."]}}